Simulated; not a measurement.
{"formula": "ScPaMoO6", "space_group": "P-31c", "property": "magnetic ordering temperature, exchange couplings and magnons", "method": {"name": "r²SCAN linear response, with a classical Monte Carlo", "program": "The DFT code and UppASD 6.0.2"}, "notes": ["These values belong to the calculated collinear order, which may well not be the real one, and another order would have others.", "The spins are turned slightly, with all the electrons free to relax, and the energy is mapped on E = −Σ J e·e over pairs of unit vectors, so a positive J favours parallel spins.", "The Curie–Weiss temperature is much rougher than an ordering temperature, and can have the wrong sign where couplings compete.", "A coupling's neighbours are the number of such pairs that an atom of its first site has, on average.", "The values leave out spin–orbit coupling.", "The remaining notes are on the crystal's structure and ground state.", "Few compounds of Pa have been made, so a missing competing phase is likelier than usual.", "Without a U, r²SCAN can turn an insulating oxide or halide with moments into a metal.", "r²SCAN can give a metal moments that are too large, or that the real one lacks, and can choose the wrong order."], "caution": "Some of these results are doubtful; see the notes after them.", "structure": {"cell": {"a": 5.418, "c": 9.055}, "sites": [["Sc", "2b", 0, 0, 0], ["Pa", "2c", "1/3", "2/3", 0.25], ["Mo", "2d", "2/3", "1/3", 0.25], ["O", "12i", 0.0239, 0.3456, 0.6293]], "relaxed_in": "r²SCAN", "starting_structure": "a calculated one from the Alexandria database"}, "values": {"curie_temperature_K": 42, "mean_field_temperature_K": 55, "curie_weiss_temperature_K": 55, "model_keeps_the_order": true, "magnon_bandwidth_meV": 21, "spin_wave_stiffness_meV_Å2": 59, "exchange_stiffness_pJ_per_m": 0.41, "mean_spins_with_what_they_induce_μB": {"Mo": 2.0}, "chief_couplings": [{"pair": "Mo–Mo", "distance_Å": 5.42, "neighbours": 6, "J_meV": 1.69}, {"pair": "Mo–Mo", "distance_Å": 5.5, "neighbours": 6, "J_meV": 0.95}, {"pair": "Mo–Mo", "distance_Å": 7.72, "neighbours": 6, "J_meV": -0.25}]}, "ground_state": {"method": "r²SCAN", "program": "dft", "energy_above_hull_meV_per_atom": 213, "magnetic_order": "ferromagnetic", "kind_of_order_is_decided_in_this_method": false}, "notes_on_the_results": {"notes": ["An oxide or a halide without a gap is often a false metal, whose couplings can be far from the real crystal's.", "In this calculation it is a metal. The moment on Pa (0.22 μB) counts as induced, and not as a spin. Induced moments are by Hirshfeld's partitioning.", "All of one atom's couplings add up to: Mo +14.3 meV. The model fades them out between 12 and 24 Å, and each sum is of the faded ones, though the chief couplings are given whole.", "In the model this order is stable against every small turn, so no spiral, canting or other order lies lower.", "The magnons are from linear spin-wave theory without anisotropy. Their stiffness is the geometric mean of three principal values that run from 43 to 70 meV Å². The higher magnons would be broadened by the electrons' spin flips.", "The response is on a k-mesh of 486 points, with a smearing of 0.1 eV. The DFT code warned that this smearing is too wide for a gap on that mesh, so the couplings may be far from those at 0 K.", "A metal's distant couplings converge slowly. In our test on 142 metals of up to 16 atoms, by the force theorem, a k-mesh 1.5 times as fine, with the couplings faded out by 36 Å, changed the mean-field temperature by a median 1%. It changed those stiffnesses and magnon speeds that we would give as values by a median 3%, and one in ten by over 14%, and it reversed the order's stability against small turns in 9 of the metals.", "The remaining notes are on the crystal's structure and ground state.", "The magnetic order is undecided, since the lowest states are too close to rank with confidence.", "The gap depends on the order: in r²SCAN and on the same k-points, another state, with opposed spins and no net moment, has a gap of 0.22 eV.", "The Mo ions lie on a symmetry axis and, by a rough count from the net moment, may have their d level partly filled, and no run started from a Jahn–Teller distortion that alternates from ion to ion. So r²SCAN could have missed a gap that needs such a distortion, or an order of the orbitals or charges."]}, "run_times": {"this_property": ["r²SCAN single point (18 atoms, 75 k-points, spin-polarised, light settings): 21 s on 4 vCPUs (Intel Xeon).", "r²SCAN single point with exchange couplings (18 atoms, 486 k-points, spin-polarised): 9.6 min on 8 vCPUs (Intel Xeon).", "UppASD, classical Heisenberg Monte Carlo temperature scan with the model's ground state and spin waves (2 spins and 502 couplings per cell, supercells of some thousands of spins): 2.2 min on 2 vCPUs (AMD EPYC).", "Together these used 82 vCPU-minutes."]}}